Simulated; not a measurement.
{"formula": "YTaO4", "space_group": "P2/c", "property": "infrared spectrum", "method": {"name": "r²SCAN, from the harmonic vibrations at Γ and the Born charges", "program": "dft", "known_error": "In our tests of r²SCAN on 200 measured infrared and Raman lines of 41 crystals, half of the frequencies were within 1.6% and nine in ten within 7%, soft ones worst, but no intensity was compared with a measurement."}, "notes": ["By symmetry, the optical modes are 8Ag + 10Bg, seen in Raman spectra alone; and 7Au + 8Bu, seen in infrared spectra alone.", "The lines are at their harmonic, transverse frequencies. Stability away from Γ wasn't calculated. Only some are described one by one, mostly the strongest. Intensities are areas, averaged over directions and for a mole of the formula as it's written. A relative one has the largest as 100, and is null where symmetry forbids the line. Brackets give the direction of the field that is absorbed. Only the main shares of the kinetic energy are given. A line with no motion named may still stretch bonds.", "The values leave out spin–orbit coupling.", "The remaining notes are on the crystal's structure and ground state.", "In a wide-gap oxide of Ti, V, Nb, Ta, Mo or W, the gap in r²SCAN is typically 0 to 15% below the measured edge of absorption, by our tests."], "caution": "Some of these results are doubtful; see the notes after them.", "structure": {"cell": {"a": 5.115, "b": 5.459, "c": 5.305, "beta": 96.47}, "sites": [["Y", "2e", 0, 0.2339, 0.25], ["Ta", "2f", 0.5, 0.6947, 0.25], ["O", "4g", 0.2513, 0.0841, 0.5994], ["O", "4g", 0.2683, 0.4367, 0.9925]], "relaxed_in": "r²SCAN", "starting_structure": "a measured one from the Crystallography Open Database"}, "values": {"infrared_active_lines": 15, "strongest_line_cm-1": 656, "its_intensity_km_per_mol": 1081, "total_intensity_km_per_mol": 6026, "highest_polar_longitudinal_frequency_cm-1": 832, "lines": [{"frequency_cm-1": 120, "symmetry": "Bg", "relative_intensity": null, "raman_active": true, "kinetic_energy": "Ta 79%, Y 17%"}, {"frequency_cm-1": 205, "symmetry": "Bu (⊥ b)", "relative_intensity": 37, "raman_active": false, "kinetic_energy": "O 83%, Y 17%"}, {"frequency_cm-1": 267, "symmetry": "Au (∥ b)", "relative_intensity": 31, "raman_active": false, "kinetic_energy": "O 93%"}, {"frequency_cm-1": 304, "symmetry": "Bu (⊥ b)", "relative_intensity": 72, "raman_active": false, "kinetic_energy": "O 82%", "motion": "stretches Ta–O"}, {"frequency_cm-1": 383, "symmetry": "Au (∥ b)", "relative_intensity": 63, "raman_active": false, "kinetic_energy": "O 92%"}, {"frequency_cm-1": 415, "symmetry": "Bu (⊥ b)", "relative_intensity": 54, "raman_active": false, "kinetic_energy": "O 93%"}, {"frequency_cm-1": 531, "symmetry": "Bu (⊥ b)", "relative_intensity": 90, "raman_active": false, "kinetic_energy": "O 90%", "motion": "stretches Ta–O"}, {"frequency_cm-1": 610, "symmetry": "Au (∥ b)", "relative_intensity": 53, "raman_active": false, "kinetic_energy": "O 97%", "motion": "stretches Ta–O"}, {"frequency_cm-1": 656, "symmetry": "Bu (⊥ b)", "relative_intensity": 100, "raman_active": false, "kinetic_energy": "O 92%", "motion": "stretches Ta–O"}, {"frequency_cm-1": 815, "symmetry": "Ag", "relative_intensity": null, "raman_active": true, "kinetic_energy": "O 97%", "motion": "stretches Ta–O"}], "all_absorbing_lines_cm-1": [159, 164, 181, 205, 267, 285, 304, 319, 383, 415, 531, 541, 610, 656, 797], "their_relative_intensities": [15, 4, 5, 37, 31, 13, 72, 4, 63, 54, 90, 5, 53, 100, 12]}, "ground_state": {"method": "r²SCAN", "program": "dft", "energy_above_hull_meV_per_atom": 0, "magnetic_order": "none"}, "notes_on_the_results": {"notes": ["The second strongest line, at 531 cm⁻¹, is 90% as strong as the strongest, so a small error could make them change places.", "The Born charges, as means over directions and each element's atoms, are 4.16 for Y, 5.51 for Ta and −2.42 for O."]}, "run_times": {"this_property": ["r²SCAN DFPT Γ-point phonons, permittivity and Born charges with their ground state (12 atoms, 72 k-points, 288-point k-mesh for the field's response in a reduced basis): 3.5 min on 16 vCPUs (AMD EPYC)."]}}